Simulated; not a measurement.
{"formula": "TlCuNpTe3", "space_group": "Cmcm", "property": "refractive index and optical absorption", "method": {"name": "r²SCAN+rVV10 by independent particles, moved to HSE06's gap, without excitons, local fields, phonons or spin–orbit coupling", "program": "dft", "known_error": "We have no test on magnets, and in our tests on 54 other crystals with direct gaps over 1.2 eV, it missed the refractive index measured below the gap by 3% on average."}, "notes": ["Spin–orbit coupling, which is left out, splits a partly filled f shell, and may change the gap and this spectrum markedly.", "The onsets share the error of HSE06's gap. We have no test on such magnets, and in our tests on four magnetic dioxides of actinides HSE06 missed the measured gap by 0.3 eV on average.", "The remaining notes are on the crystal's structure and ground state.", "A partly filled 5f shell has several states in r²SCAN, and a calculation can end in one that is up to 0.1 eV per atom above the lowest, with another gap and another ranking of the magnetic orders.", "The ground state's moments on neptunium are the spins alone, without the orbital moments that spin–orbit coupling brings. The real moments on neptunium, and their order, may be quite different, or they may vanish.", "With moments on an open 5f shell, the gap in r²SCAN+rVV10 was typically one to two thirds of HSE06's in our tests, both without spin–orbit coupling, which may narrow them.", "r²SCAN+rVV10 can choose the wrong magnetic order, or give one to a crystal that really has none."], "caution": "The crystal's structure or ground state is in some doubt; see the notes after the results.", "values": {"refractive_index_at_long_wavelengths": 3.33, "electronic_permittivity": 11.1, "refractive_index_at_589_nm": 3.33, "refractive_index_at_589_nm_by_polarisation": {"along a": 3.45, "along b": 3.23, "along c": 3.36}, "birefringence_at_long_wavelengths": 0.285, "birefringence_at_589_nm": 0.186, "abbe_number": null, "onset_of_direct_absorption_at_1_per_μm_eV": 1.37, "onset_above_band_gap_eV": 0.29, "onset_of_direct_absorption_at_10_per_μm_eV": 1.52, "direct_absorption_at_589_nm_per_μm": 24, "efficiency_of_an_ideal_solar_cell_0.5_μm_thick_by_direct_absorption_percent": 24.5}, "structure": {"cell": {"a": 4.29, "b": 15.106, "c": 11.3}, "sites": [["Tl", "4c", 0, 0.2486, 0.25], ["Cu", "4c", 0, 0.5332, 0.25], ["Np", "4a", 0, 0, 0], ["Te", "4c", 0, 0.9298, 0.25], ["Te", "8f", 0, 0.3643, 0.564]], "relaxed_in": "r²SCAN+rVV10", "starting_structure": "a calculated one from the Open Quantum Materials Database"}, "ground_state": {"method": "r²SCAN+rVV10", "program": "dft", "energy_above_hull_meV_per_atom": 7, "magnetic_order": "antiferromagnetic"}, "notes_on_the_results": {"notes": ["Every transition is moved up by 0.56 eV, which makes the least direct gap 1.29 eV, as in HSE06. The band gap in HSE06 is 1.07 eV, and without phonons nothing is absorbed between the two.", "The transition across r²SCAN+rVV10's least direct gap is forbidden or nearly so: its Kane energy 2|p|²/m is under 0.01 eV. The first transition at that point whose mean Kane energy is 1 eV or more lies 1.84 eV higher.", "The polarisations' onsets lie close together: their spread, from where one reaches 1 per μm to where all do, is 0.08 eV.", "Up to 8 eV, the mean ε₂, smoothed by 0.1 eV, has peaks of 7.5 at 1.8 eV and 13 at 4.5 eV.", "Light of 589 nm lies above the direct gap, so the index there is the real part of a complex one, which we haven't tested and which can change fast with the wavelength. The mean index doesn't rise from 656 nm to 486, where it is 3.62 and 3.44, so it has no Abbe number.", "Sunlight (AM1.5G) offers 44.8 mA/cm² above the band gap of 1.07 eV, of which a film 500 nm thick on a mirror, with no reflection at its front, absorbs 34.5 by direct transitions. With only the radiative loss of a perfect absorber with that gap, a film's efficiency would be 24.5%.", "In a magnet one shift for all transitions is crude, and those within an ion's own shell, which colour many such crystals, are missing. With Tl and Np, spin–orbit coupling could lower the edge by anything from almost nothing to about 1.2 eV, and no value from this spectrum is corrected for that. If p, d or f levels of Tl, Np and Te form a band edge, spin–orbit coupling mixes them, which can brighten a weak or forbidden transition, though not one that parity forbids. r²SCAN+rVV10 misplaces the f levels of Np, so the transitions from or to them are unreliable.", "The remaining notes are on the crystal's structure and ground state.", "The ground state's band edges weren't searched for again with spin–orbit coupling, so its gap with that may be too wide."]}, "run_times": {"this_property": ["HSE06 single point with band energies, 2 runs (24 atoms, 12 k-points, bands at 10 k-points, spin-polarised): 31 to 71 min each on 32 vCPUs (Intel Xeon).", "PBEsol+U single point, with its SCF unconverged (24 atoms, 4 k-points, spin-polarised): 3.2 min on 4 vCPUs (Intel Xeon).", "PBEsol+U single point, 2 runs (24 atoms, 4 k-points, spin-polarised): 7.2 to 13 min each on 4 vCPUs (Intel Xeon).", "PBEsol+U search for the lowest filling of the orbitals (24 atoms, 4 k-points, spin-polarised, light settings): 14 min on 4 vCPUs (Intel Xeon).", "r²SCAN+rVV10 single point with independent-particle optics (24 atoms, 60 k-points, 176 empty bands, k·p interpolation between the k-points, spin-polarised): 52 min on 32 vCPUs (AMD EPYC).", "r²SCAN+rVV10 single point with independent-particle optics (24 atoms, 60 k-points, 1 k-point for the optics, 86 empty bands, spin-polarised): 5.2 min on 16 vCPUs (Intel Xeon).", "Together these used 86 vCPU-hours."]}}